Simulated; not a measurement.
{"formula": "Pu4Sn3O4", "space_group": "I4/mmm", "property": "Mössbauer parameters", "of": {"nucleus": "119Sn"}, "method": {"name": "r²SCAN", "program": "dft", "known_error": "In our tests its isomer shifts missed 27 measured ones by 0.12 mm/s on average, and its splittings were typically a quarter off, and too large for tin(II)."}, "notes": ["The parameters are for atoms at rest. Velocities are for the γ ray of 23.87 keV. The splitting has the sign of eQVzz, for the excited level's tabulated quadrupole moment Q of −132 mb (Stone, IAEA, INDC(NDS)-0833, 2021). A site's number counts its element's sites in the structure's order.", "The hyperfine field rests on the calculated magnetic order, leaves out its orbital and dipolar parts, and isn't given as a value. At Sb in Pd₂MnSb it was 15% too large (Phys. Rev. C 13, OSTI 7362589).", "The isomer shift is against CaSnO₃ or SnO₂, from the density at the nucleus by a straight line that is fitted to the measured shifts of 27 sites. How well it ranks similar crystals hasn't been tested.", "Spin–orbit coupling is left out, which can move the gradients at and beside Pu and Sn. In our tests it moved some heavy elements' by next to nothing, and Bi's in Bi₂Se₃ by over half.", "The gradients are those of the magnetic state, whose order, uneven filling of the orbitals or slight distortion can give a site a gradient or an asymmetry that the structure's symmetry forbids.", "The remaining notes are on the crystal's structure and ground state.", "A partly filled 5f shell has several states in r²SCAN, and a calculation can end in one that is up to 0.1 eV per atom above the lowest, with another gap and another ranking of the magnetic orders. In our tests, r²SCAN's volumes for metals with moments on plutonium ran from 6% too small to 10% too large.", "The ground state's moments on plutonium are the spins alone, without the orbital moments that spin–orbit coupling brings. The real moments on plutonium, and their order, may be quite different, and in many such metals they vanish.", "DFT can miss strong correlation in the 5f bands of plutonium, so the real states at the Fermi level may be quite different.", "Without a U, r²SCAN can turn an insulating oxide or halide with moments into a metal.", "r²SCAN can give a metal moments that are too large, or that the real one lacks, and can choose the wrong order."], "caution": "The crystal's structure or ground state is in some doubt; see the notes after the results.", "structure": {"cell": {"a": 3.948, "c": 29.309}, "sites": [["Pu", "4e", 0, 0, 0.1537], ["Pu", "4e", 0, 0, 0.4282], ["Sn", "2a", 0, 0, 0], ["Sn", "4e", 0, 0, 0.2705], ["O", "8g", 0, 0.5, 0.1141]], "relaxed_in": "r²SCAN", "starting_structure": "a guess, made by putting other elements into another crystal's structure, and relaxing or resizing it with learned potentials"}, "values": {"sites": {"Sn1": {"isomer_shift_mm_per_s": 2.16, "quadrupole_splitting_mm_per_s": 1.8, "Vzz_1e21_V_per_m2": -21.7, "asymmetry": 0.0, "Vzz_axis": "along c", "contact_hyperfine_field_T": null}, "Sn2": {"isomer_shift_mm_per_s": 2.24, "quadrupole_splitting_mm_per_s": 1.54, "Vzz_1e21_V_per_m2": -18.6, "asymmetry": 0.01, "Vzz_axis": "along c", "contact_hyperfine_field_T": null}}, "mean_isomer_shift_mm_per_s": 2.21}, "ground_state": {"method": "r²SCAN", "program": "dft", "energy_above_hull_meV_per_atom": 0, "magnetic_order": "antiferromagnetic"}, "notes_on_the_results": {"notes": ["At Sn1 the calculation gives a contact hyperfine field of zero.", "At Sn2 the calculation gives a contact hyperfine field of size 8.3 T.", "By Löwdin's projections, Sn1's valence shell holds 1.36 s and 2.73 p electrons, of which the p orbital along the axis of Vzz holds 1.05 electrons, and the two across it 0.84 each on average; Sn2's valence shell holds 1.39 s and 2.59 p electrons, of which the p orbital along the axis of Vzz holds 1.03 electrons, and the two across it 0.78 each on average. These counts move charge from anions to cations, so they compare only between sites with like neighbours, and to about 0.03 electron. In our tests such counts followed large changes of a gradient, but not always those of about 10%. In a few test crystals an s electron was worth about +3.6 mm/s of shift, and a p electron −0.4.", "The remaining notes are on the crystal's structure and ground state.", "A distortion to a lower symmetry shifts atoms by up to 0.03 Å, which is averaged out in the structure that is given.", "Spin–orbit coupling takes the ground state's density of states at the Fermi level from 0.84 to 0.63 per eV per atom. So large a change may come from a sharp peak, and is then unreliable."]}, "run_times": {"this_property": ["r²SCAN single point with electric field gradients, 2 runs (22 atoms, spin-polarised): 8.7 min (225 k-points) and 23 min (512 k-points) on 16 vCPUs.", "r²SCAN single point (22 atoms, 225 k-points, spin-polarised): 11 min on 16 vCPUs (Intel Xeon).", "Together these used 11 vCPU-hours."]}}